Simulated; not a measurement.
{"material": "amorphous SiO₂/largely crystalline HfO₂ with an oxide layer of 50% U and 50% Zr", "family": "dipole layers between amorphous silica and largely crystalline hafnia", "design": {"dopant": "U", "codopant": "Zr", "share": 50}, "added_cations_1e14_per_cm2": {"U": 3.63, "Zr": 3.63}, "method": "Learned potentials made this structure. NEP89 quenched the two films, and PET-MAD relaxed them, and then, with every mass set to 25 u, melted the middle of the stack at 5000 K, held it at 3200 K for 4.5 ps, cooled it to 1400 K in 9 ps and then to 100 K, and relaxed it. r²SCAN at 500 eV (PAW, Γ point, dipole correction) then relaxed it for up to 12 steps, towards 0.12 eV/Å. Atoms tagged 0 stayed where the potentials put them, and those tagged 2 moved as one body. The undoped stacks' and crystalline oxides' values were calculated beforehand in the DFT code, with the same PAW files. A threshold shift is the vacuum step of a blank, which is the same stack with a layer of HfO₂, less this stack's.", "check_against_measurements": "This method missed its check: for six elements, differences between mean shifts were 0.32 V off, where 0.25 was allowed and predicting no change gives 0.44. That supports a large change's direction, and not its size. The other quantities are unchecked. No measured shift was compared for U. No measured shift was compared for Zr.", "limits": "There is no silicon channel, gate metal or fixed charge, and the layer was put at the interface by hand. The potentials have no explicit long-range electrostatics. PET-MAD's energies favour large dipoles more than r²SCAN's do, so it probably exaggerates differences between layers. The slab's free faces can set its gap. The melt's height is fixed by an assumed volume for each oxide, which the added thickness mostly repeats.", "note": "This is one small glass. Its step scatters from glass to glass by 0.6 to 1.2 V, depending on the layer, so only the mean of many is a prediction. A state's shares are as the DFT code divides it among the atoms, and another division would give other shares.", "zero_of_the_shifts": "The blank only adds HfO₂ to HfO₂, which should shift nothing, yet its vacuum step lies 0.26 ± 0.05 V from that of the stack with no layer, for an unknown cause. So the zero of these shifts is unsure by about that much, and those from the blank were mostly more negative than the measured ones. This layer's mean shift is negative from the blank and positive from the stack with no layer, so the calculation doesn't show which way it moves a threshold.", "threshold_shift_of_all_cells_V": {"mean": -0.184, "standard_error": 0.067, "cells": 123, "mean_from_the_stack_with_no_layer": 0.084}, "r2SCAN": {"vacuum_step_hafnia_less_silica_eV": -2.232, "slab_gap_eV": 1.713, "highest_filled_state_shares": {"Si": 0.01, "O": 0.78, "Hf": 0.0, "Zr": 0.01, "U": 0.19}, "lowest_empty_state_shares": {"Si": 0.0, "O": 0.11, "Hf": 0.0, "Zr": 0.0, "U": 0.89}, "threshold_shift_V": 0.315, "largest_force_left_eV_per_angstrom": 0.533, "dopants": {"U": {"effective_coordination_number": 4.56, "oxygen_bond_angstrom": 2.024, "share_of_its_oxygens_on_Si": 0.19, "share_of_its_oxygens_on_Hf": 0.33}, "Zr": {"effective_coordination_number": 5.37, "oxygen_bond_angstrom": 2.086, "share_of_its_oxygens_on_Si": 0.4, "share_of_its_oxygens_on_Hf": 0.3}}, "Si_O_Si_bridges": 42, "oxygens_on_one_Si": 12, "O_O_bonds": 0}, "structure_from_the_learned_potentials": {"cell_angstrom": [10.5, 10.5, 30.0], "elements": "Si Si O O Si O Si O O O O O Si O O O Si O O O O Si O O Si O O O O O Si O O O O O O Si O O Si O O O Si O O O O O O Si O Si O O O Si O Si Si O Si Si Si Si Si O Si O Si O O O O Hf O Hf O O Hf O O Hf Hf Hf O Hf Hf O Hf O O O O O O O O Hf Hf O O O Hf Hf O Hf O O O O O Hf O O Hf Hf O O O Hf O O O O O Hf O O O Hf Hf O O O O Hf Hf Hf O O O O O Zr O O O O O O O Zr O Zr Zr O U O O O O U O U O U O O O O", "tags": "1110110010101001010011110011100110001110111001110010000001111010000001102221222211111211211112222121222122122211211222111121112111222122112121211111111111111111111111111111", "positions_angstrom": [[9.15, 8.439, 11.555], [10.22, 4.699, 11.66], [9.433, 7.679, 10.136], [8.092, 8.083, 7.872], [0.191, 2.812, 9.227], [7.548, 8.445, 11.85], [3.524, 4.917, 7.897], [3.116, 3.634, 6.953], [1.469, 10.019, 10.051], [4.098, 6.416, 5.406], [4.286, 3.566, 11.464], [0.769, 2.7, 5.976], [0.434, 0.335, 11.021], [2.774, 8.664, 6.375], [2.64, 6.227, 7.538], [7.558, 1.178, 9.832], [5.498, 5.743, 6.038], [0.209, 4.131, 10.177], [1.29, 6.825, 5.45], [4.812, 10.078, 5.97], [3.781, 8.821, 10.647], [4.471, 5.04, 10.773], [8.76, 5.462, 11.427], [3.45, 0.994, 10.721], [6.309, 0.128, 6.164], [5.06, 5.32, 7.544], [7.181, 7.232, 14.2], [3.875, 6.285, 11.593], [3.523, 4.776, 9.479], [6.863, 2.955, 7.607], [2.055, 2.389, 6.933], [5.183, 2.227, 9.299], [2.489, 8.119, 12.828], [10.346, 6.828, 7.791], [1.585, 2.335, 8.491], [8.13, 5.674, 8.885], [9.698, 3.149, 17.033], [7.41, 1.947, 11.27], [5.83, 1.566, 11.718], [6.619, 6.899, 5.982], [8.339, 2.204, 16.934], [10.332, 1.61, 10.226], [5.127, 8.263, 12.833], [3.594, 10.123, 8.405], [2.75, 7.057, 6.145], [7.558, 3.44, 10.615], [6.042, 5.45, 10.521], [6.835, 9.884, 13.998], [6.418, 1.572, 5.404], [9.166, 7.465, 5.55], [10.026, 3.516, 12.747], [3.431, 10.082, 6.798], [10.021, 4.987, 6.039], [7.791, 7.989, 6.264], [2.642, 0.963, 6.434], [6.151, 4.342, 5.43], [6.517, 0.387, 7.749], [3.826, 7.868, 11.964], [9.634, 9.957, 11.311], [3.083, 10.101, 9.945], [4.594, 2.111, 10.809], [9.66, 3.036, 7.96], [7.611, 5.036, 10.342], [9.029, 7.041, 8.711], [10.364, 6.546, 6.18], [6.956, 3.012, 5.974], [6.589, 1.735, 8.634], [8.534, 3.008, 5.577], [9.867, 3.431, 6.385], [8.093, 2.394, 15.318], [6.685, 8.383, 13.223], [7.341, 9.453, 5.711], [6.026, 7.365, 24.589], [8.418, 9.114, 22.582], [3.218, 0.364, 24.537], [5.553, 4.01, 18.949], [5.697, 2.114, 22.778], [9.835, 0.361, 23.067], [6.026, 0.365, 24.59], [3.169, 9.115, 22.58], [0.304, 7.321, 19.048], [0.677, 10.283, 17.347], [1.672, 1.93, 18.878], [3.059, 2.113, 20.389], [0.348, 3.574, 18.886], [7.17, 9.114, 24.167], [1.41, 7.079, 17.397], [8.224, 2.044, 20.466], [4.584, 7.364, 23.063], [1.958, 9.055, 19.022], [3.394, 9.307, 20.459], [6.781, 5.661, 18.997], [4.58, 2.096, 18.908], [5.697, 5.614, 22.777], [3.168, 2.115, 22.58], [0.776, 0.361, 24.593], [3.168, 5.618, 22.581], [9.912, 7.964, 12.9], [8.466, 3.865, 24.541], [8.314, 5.443, 20.376], [1.922, 5.611, 24.168], [6.026, 3.865, 24.591], [0.447, 9.113, 22.78], [1.694, 4.389, 17.61], [7.171, 5.614, 24.168], [1.921, 2.112, 24.168], [9.575, 3.848, 20.838], [7.171, 2.113, 24.168], [0.776, 3.862, 24.596], [3.217, 3.864, 24.536], [7.191, 0.389, 19.81], [4.189, 7.444, 20.917], [8.418, 2.115, 22.583], [5.584, 7.429, 18.517], [9.564, 0.314, 21.01], [3.218, 7.365, 24.539], [9.834, 7.362, 23.068], [4.585, 3.865, 23.063], [4.42, 0.454, 20.978], [6.76, 8.066, 19.993], [9.74, 5.246, 14.978], [3.024, 5.597, 20.56], [0.446, 5.612, 22.781], [4.174, 5.76, 18.903], [1.52, 6.834, 20.446], [9.306, 7.269, 20.885], [0.446, 2.112, 22.783], [5.796, 0.665, 18.229], [4.39, 3.888, 20.811], [1.931, 0.349, 20.798], [0.778, 7.362, 24.592], [1.923, 9.111, 24.167], [9.834, 3.862, 23.068], [2.301, 5.99, 15.003], [8.467, 7.364, 24.542], [8.467, 0.363, 24.54], [4.718, 9.445, 18.72], [8.271, 9.137, 20.481], [4.586, 0.366, 23.065], [0.521, 0.275, 19.355], [5.696, 9.115, 22.777], [3.975, 7.541, 16.93], [8.418, 5.616, 22.583], [9.74, 5.549, 18.862], [3.919, 0.756, 13.72], [2.408, 8.981, 16.895], [9.697, 9.044, 19.055], [8.501, 0.564, 17.057], [9.681, 1.895, 19.149], [2.962, 0.256, 16.102], [5.811, 0.746, 16.283], [1.23, 0.732, 12.393], [7.12, 2.551, 18.039], [1.031, 7.092, 13.67], [9.357, 7.908, 15.989], [10.068, 3.191, 14.686], [9.829, 9.938, 16.019], [1.55, 2.716, 14.741], [8.169, 6.368, 15.917], [4.578, 4.287, 17.034], [7.045, 3.674, 20.449], [5.599, 2.94, 14.308], [7.998, 1.635, 12.71], [3.06, 5.561, 16.764], [7.083, 4.949, 16.029], [6.254, 1.296, 14.225], [1.269, 8.936, 15.177], [2.07, 0.738, 14.316], [6.866, 7.613, 17.093], [1.849, 3.932, 20.362], [0.81, 5.719, 12.266], [10.397, 0.847, 14.768]]}, "structure_after_r2SCAN": {"cell_angstrom": [10.5, 10.5, 30.0], "elements": "Si Si O O Si O Si O O O O O Si O O O Si O O O O Si O O Si O O O O O Si O O O O O O Si O O Si O O O Si O O O O O O Si O Si O O O Si O Si Si O Si Si Si Si Si O Si O Si O O O O Hf O Hf O O Hf O O Hf Hf Hf O Hf Hf O Hf O O O O O O O O Hf Hf O O O Hf Hf O Hf O O O O O Hf O O Hf Hf O O O Hf O O O O O Hf O O O Hf Hf O O O O Hf Hf Hf O O O O O Zr O O O O O O O Zr O Zr Zr O U O O O O U O U O U O O O O", "tags": "1110110010101001010011110011100110001110111001110010000001111010000001102221222211111211211112222121222122122211211222111121112111222122112121211111111111111111111111111111", "positions_angstrom": [[9.05, 8.445, 11.492], [10.177, 4.692, 11.527], [9.453, 7.636, 10.143], [8.092, 8.083, 7.872], [0.192, 2.812, 9.191], [7.444, 8.395, 11.705], [3.524, 4.917, 7.897], [3.116, 3.634, 6.953], [1.435, 10.004, 9.983], [4.098, 6.416, 5.406], [4.308, 3.52, 11.445], [0.769, 2.7, 5.976], [0.36, 0.297, 10.915], [2.774, 8.664, 6.375], [2.64, 6.227, 7.538], [7.57, 1.188, 9.835], [5.498, 5.743, 6.038], [0.182, 4.17, 10.056], [1.29, 6.825, 5.45], [4.812, 10.078, 5.97], [3.729, 8.722, 10.512], [4.444, 5.007, 10.762], [8.687, 5.413, 11.414], [3.472, 0.914, 10.755], [6.309, 0.128, 6.164], [5.06, 5.32, 7.544], [7.018, 7.013, 13.966], [3.83, 6.226, 11.622], [3.494, 4.75, 9.478], [6.863, 2.955, 7.607], [2.055, 2.389, 6.933], [5.168, 2.184, 9.296], [2.444, 8.165, 12.692], [10.346, 6.828, 7.791], [1.585, 2.335, 8.491], [8.13, 5.674, 8.885], [9.232, 2.623, 16.67], [7.424, 1.983, 11.254], [5.857, 1.508, 11.724], [6.619, 6.899, 5.982], [7.883, 1.66, 16.735], [10.308, 1.624, 10.196], [5.044, 8.303, 12.735], [3.594, 10.123, 8.405], [2.75, 7.057, 6.145], [7.446, 3.453, 10.568], [5.99, 5.483, 10.494], [6.885, 9.69, 13.947], [6.418, 1.572, 5.404], [9.166, 7.465, 5.55], [10.135, 3.486, 12.573], [3.431, 10.082, 6.798], [10.021, 4.987, 6.039], [7.791, 7.989, 6.264], [2.642, 0.963, 6.434], [6.151, 4.342, 5.43], [6.517, 0.387, 7.749], [3.781, 7.833, 11.858], [9.533, 9.954, 11.198], [3.056, 10.066, 9.916], [4.599, 2.055, 10.801], [9.66, 3.036, 7.96], [7.55, 5.046, 10.305], [9.029, 7.041, 8.711], [10.364, 6.546, 6.18], [6.956, 3.012, 5.974], [6.589, 1.735, 8.634], [8.534, 3.008, 5.577], [9.867, 3.431, 6.385], [7.447, 1.961, 15.172], [6.61, 8.276, 13.092], [7.341, 9.453, 5.711], [5.319, 6.871, 24.166], [7.712, 8.62, 22.159], [2.512, -0.13, 24.114], [4.892, 3.558, 18.63], [4.99, 1.621, 22.355], [9.128, -0.133, 22.644], [5.319, -0.129, 24.166], [2.462, 8.622, 22.157], [-0.357, 6.839, 18.413], [0.137, 9.705, 16.98], [1.01, 1.45, 18.458], [2.36, 1.634, 19.982], [-0.274, 3.109, 18.51], [6.463, 8.62, 23.744], [1.035, 6.659, 16.971], [7.538, 1.584, 20.011], [3.877, 6.871, 22.639], [1.254, 8.491, 18.729], [2.706, 8.806, 20.09], [6.134, 5.227, 18.615], [3.925, 1.675, 18.537], [4.99, 5.12, 22.354], [2.461, 1.622, 22.157], [0.07, -0.133, 24.17], [2.461, 5.124, 22.157], [9.724, 8.027, 12.915], [7.76, 3.372, 24.118], [7.678, 4.971, 19.949], [1.215, 5.118, 23.744], [5.319, 3.372, 24.168], [-0.26, 8.619, 22.356], [1.132, 4.093, 17.445], [6.464, 5.12, 23.744], [1.215, 1.618, 23.744], [8.917, 3.38, 20.374], [6.464, 1.62, 23.745], [0.069, 3.369, 24.172], [2.51, 3.37, 24.112], [6.498, -0.086, 19.452], [3.418, 6.925, 20.52], [7.711, 1.622, 22.16], [5.023, 6.926, 18.053], [8.864, -0.172, 20.582], [2.511, 6.871, 24.115], [9.127, 6.868, 22.644], [3.878, 3.372, 22.64], [3.776, -0.052, 20.522], [5.961, 7.768, 19.569], [8.859, 4.558, 14.743], [2.298, 5.1, 20.119], [-0.261, 5.119, 22.358], [3.549, 5.271, 18.509], [0.69, 6.162, 19.883], [8.551, 6.781, 20.466], [-0.261, 1.619, 22.359], [5.047, 0.146, 18.016], [3.706, 3.425, 20.411], [1.257, -0.13, 20.38], [0.071, 6.868, 24.169], [1.216, 8.617, 23.743], [9.127, 3.368, 22.645], [1.722, 5.597, 14.628], [7.76, 6.871, 24.119], [7.76, -0.131, 24.117], [3.847, 8.948, 18.218], [7.604, 8.647, 20.069], [3.879, -0.128, 22.641], [-0.163, -0.219, 18.935], [4.99, 8.621, 22.354], [3.526, 7.013, 16.488], [7.711, 5.123, 22.159], [9.0, 5.103, 18.326], [3.672, 0.405, 13.728], [2.03, 8.582, 16.751], [9.044, 8.544, 18.671], [8.108, 0.034, 16.696], [9.03, 1.407, 18.737], [2.55, -0.054, 16.087], [5.336, 0.26, 16.108], [1.126, 0.61, 12.322], [6.646, 2.034, 17.825], [0.968, 7.112, 13.411], [9.081, 7.314, 15.996], [9.444, 2.626, 14.216], [9.307, 9.41, 15.565], [1.108, 2.286, 14.657], [7.666, 5.902, 15.7], [3.94, 3.759, 16.666], [6.361, 3.241, 20.107], [5.032, 2.57, 14.25], [8.116, 1.808, 12.677], [2.514, 5.08, 16.359], [6.312, 4.718, 15.735], [5.789, 0.964, 14.156], [1.021, 8.71, 14.9], [1.714, 0.433, 14.291], [6.425, 7.288, 16.798], [1.172, 3.366, 20.072], [0.72, 5.828, 11.976], [9.937, 0.446, 14.476]]}, "run_times": ["melt and quench of 2 cells with the learned potential PET-MAD, 64 runs (172 atoms): 4,223 to 6,069 s each on 4 vCPUs (AMD EPYC).", "r²SCAN relaxation, 127 runs (172 atoms): 439 to 5,403 s each on 16 vCPUs (AMD EPYC, Intel Xeon).", "HSE06 single point, 4 runs (172 atoms): 706 to 1,193 s each on 16 vCPUs (AMD EPYC, Intel Xeon)."]}